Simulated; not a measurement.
{"formula": "ZnAl2Se4", "space_group": "I-4", "property": "point defect", "of": {"defect": "Al on Zn's site"}, "method": {"name": "DD-RSH-CAM supercell at one k-point, with the atoms held where r²SCAN left them after a search in PBEsol, and corrected for its size", "program": "VASP 6.6.1, with our DFT code for the band gap and the permittivities, and pydefect 0.10.1 for the correction"}, "notes": ["Charges from +1 to −1 were calculated, in a supercell of 56 atoms whose images lie 11.1 Å apart. There, at one mean-value k-point, away from Γ, VASP relaxed eleven defect structures with PBEsol, and then, with r²SCAN, the best at each charge that the defect held. A relaxation stops, often at its first step in the second functional, once it is predicted to gain under 4 meV more in the first or 8 meV in the second, and that gain is counted. One that runs out of steps may have up to 50 meV left. The size correction (after Kumagai and Oba) uses a static permittivity of 8.3 to 8.4 by axis.", "VASP then ran DD-RSH-CAM on four of the defect's structures and on the perfect cell, with the atoms held. Those are the states that were stable in r²SCAN or might become so, and the hybrid hasn't tested any other charge. The valence-band top is the perfect cell's highest level, moved by r²SCAN's step from its k-point to the true top, and the gap of 3.9 eV is DD-RSH-CAM's by our DFT code. DD-RSH-CAM's share of exact exchange falls from 100% at short range to 18% at long range, which is the inverse of the crystal's electronic permittivity, and is half way between at 0.4 Å.", "Only the nearest neighbours are listed, so longer bonds may be left out.", "The remaining notes are on the crystal's structure and ground state.", "The gap in r²SCAN is typically 20 to 30% too narrow, by our tests."], "caution": "The crystal's structure or ground state is in some doubt; see the notes after the results.", "values": {"host_band_gap_eV": 3.91, "stable_charges": [1, -1], "transition_levels": [{"charges": "+1/-1", "above_valence_band_eV": 3.5, "below_conduction_band_eV": 0.41}]}, "structure": {"cell": {"a": 5.571, "c": 10.909}, "sites": [["Zn", "2a", 0, 0, 0], ["Al", "2b", 0, 0, 0.5], ["Al", "2c", 0, 0.5, 0.25], ["Se", "8g", 0.2385, 0.2511, 0.6313]], "relaxed_in": "r²SCAN", "starting_structure": "a measured one from the Crystallography Open Database"}, "ground_state": {"method": "r²SCAN", "program": "our DFT code", "energy_above_hull_meV_per_atom": 0, "magnetic_order": "none"}, "notes_on_the_results": {"notes": ["As the Fermi level rises through the gap, the defect's charge goes from +1 to −1. (+1/−1) lies 3.50 eV above the valence-band top and 0.41 eV below the conduction-band bottom. It takes more than one electron at once (negative U), and there the charge 0 lies 0.18 eV higher.", "Counting from the valence-band top, the study from r²SCAN's energies, in HSE06's gap of 3.3 eV, has (+1/−1) at 3.09 eV. That puts (+1/−1) 0.21 eV below HSE06's conduction-band bottom.", "At a charge of +1, it has 4 Se at 2.42 Å, where Zn had 4 Se at 2.47 Å. At a charge of −1, it has 3 Se at 2.45 to 2.50 Å and 2 Al at 2.69 to 2.77 Å, where Zn had 4 Se at 2.47 Å (of which 1 Se is now 3.55 Å away), and lies 1.2 Å off the site.", "The remaining notes are on the crystal's structure and ground state.", "Only estimates put some other structures of this formula higher, so one may still be lower. They rest partly on a stored DFT result in our DFT code's r²SCAN+rVV10, shifted by a fit to the scale of our DFT code's r²SCAN, and partly on a structure that a learned potential relaxed, and DFT didn't."], "on_the_method": {"known_error": "This sort of defect wasn't checked systematically, but donors' levels deeper than 0.1 eV were 0.4 eV from measured ones on average, and anion vacancies' 0.2 eV."}}, "run_times": {"this_property": ["Our DFT code, r²SCAN DFPT permittivity and Born charges with their ground state (7 atoms, 5×5×5 k-mesh, further k-points of its own for the field's response): 19 s on 16 vCPUs (AMD EPYC).", "Our DFT code, RPA@r²SCAN dielectric matrix at one q-point with its ground state (7 atoms, 4 k-points, 706 empty bands, 150 eV screening cutoff): 9 s on 16 vCPUs (AMD EPYC).", "Our DFT code, DD-RSH-CAM single point (7 atoms, 4×4×4 k-mesh): 47 s on 16 vCPUs (Intel Xeon Platinum 8124M).", "Our DFT code, DD-RSH-CAM's screened stand-in single point with band energies (7 atoms, 4×4×4 k-mesh, bands at 2 k-points): 31 s on 16 vCPUs (AMD EPYC).", "Our DFT code, r²SCAN single point (7 atoms, 4×4×4 k-mesh): 7 s on 4 vCPUs (Intel Xeon 6975P-C).", "Our DFT code, HSE06 single point with band energies (7 atoms, 4×4×4 k-mesh, bands at 2 k-points): 39 s on 16 vCPUs (Intel Xeon).", "Our DFT code, r²SCAN single point with band energies (7 atoms, 128 k-points, bands at 4 k-points): 8 s on 4 vCPUs (Intel Xeon 6975P-C).", "Our DFT code, r²SCAN DFPT Γ-point phonons, permittivity and Born charges with their ground state (7 atoms, 5×5×5 k-mesh, further k-points of its own for the field's response): 28 s on 16 vCPUs (AMD EPYC).", "pydefect, finite-size charge corrections, 15 runs: 1 to 4 s each on 4 vCPUs, summing to 35 s.", "Its runs, timed or not, include those on the perfect crystal, and the semilocal search for the defect's structures."]}}